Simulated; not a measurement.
{"formula": "ZrTiNb4", "space_group": "P2/m", "property": "plasma frequency and Fermi velocity", "method": {"name": "r²SCAN", "program": "The DFT code and BoltzTraP2 26.3.1", "known_error": "In our tests on 28 metals, its plasma frequencies missed the measured ones by 13% in the median and were mostly too high, most of all in the magnets Fe and FeSn, at 1.7 and 2.6 times the measured."}, "notes": ["BoltzTraP2 interpolated the bands from 3834 irreducible k-points. The sums over the Fermi surface are at 300 K, without spin–orbit coupling. The plasma frequency is Drude's, unscreened. All electrons are taken to have one mean free path λ, which isn't calculated. Correlations that make electrons heavier are left out."], "values": {"plasma_frequency_eV": 5.3, "rms_fermi_velocity_1e5_m_per_s": 3.92, "resistivity_times_mean_free_path_1e-16_ohm_m2": 7.38, "lowest_plasma_frequency_eV": 4.45, "highest_plasma_frequency_eV": 5.86, "resistivity_times_mean_free_path_along_best_axis_1e-16_ohm_m2": 6.27, "resistivity_times_mean_free_path_along_worst_axis_1e-16_ohm_m2": 10.2}, "structure": {"cell": {"a": 4.65, "b": 4.828, "c": 5.333, "beta": 110.6}, "sites": [["Zr", "1a", 0, 0, 0], ["Ti", "1e", 0.5, 0.5, 0], ["Nb", "2m", 0.3343, 0, 0.6521], ["Nb", "2n", 0.1704, 0.5, 0.3564]], "relaxed_in": "r²SCAN", "starting_structure": "a calculated one from the Alexandria database"}, "ground_state": {"method": "r²SCAN", "program": "dft", "energy_above_hull_meV_per_atom": 71, "magnetic_order": "none"}, "notes_on_the_results": {"notes": ["The plasma frequency is 5.86 eV at 5° from a, 5.48 along b and 4.45 at 5° from the normal to the ab plane, with a root mean square of 5.30. On their own k-mesh, these sums have 1.31 states per eV and atom at the Fermi level.", "The resistivity times λ is 6.27 × 10⁻¹⁶ Ω m² at 4° from a, 6.72 along b and 10.2 at 4° from the normal to the ab plane, with a harmonic mean of 7.38."]}, "run_times": {"this_property": ["r²SCAN single point with band energies (6 atoms, 384 k-points, bands at 189 k-points): 30 s on 4 vCPUs (Intel Xeon).", "r²SCAN single point with band energies, 7 runs (6 atoms, 384 k-points): from 7 s to 19 s (both of those: bands at 320 k-points) on 16 vCPUs, summing to 87 s.", "BoltzTraP2, band interpolation and Boltzmann transport, 3 runs (6 atoms, 8 bands): from 4 s (189 irreducible k-points) to 10 s (1,365 irreducible k-points) on 4 vCPUs (AMD EPYC), summing to 19 s.", "BoltzTraP2, band interpolation and Boltzmann transport (6 atoms, 8 bands, 3,834 irreducible k-points): 43 s on 32 vCPUs (AMD EPYC).", "Together these used 49 vCPU-minutes."]}}